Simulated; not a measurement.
{"series": "Guests making the same hops into vacancies of amorphous Ta₄N₅, in which only the guest changes", "guest": "Sn", "host": "amorphous Ta₄N₅", "what": "One Sn atom on a site of Ta, hopping into a vacancy of that site's element beside it. A real glass needn't diffuse by vacancies, which can close up, above all when it's warm.", "method": "Plane-wave PAW DFT in our DFT code, in neutral cells at the host's own lattice, with a Gaussian smearing of 0.1 eV and no vibrational terms. r²SCAN relaxed the atoms to about 0.025 eV/Å, and ran climbing-image elastic bands to 0.06, at the one k-point (¼, ¼, ¼) and without the program's default test that a top has only one unstable direction. Its energies are single points with a search for lower electronic states, on a shifted 2×2×2 mesh, with a smooth cutoff centred on 510 eV, and are extrapolated to no smearing. PBEsol and RPBE have the same structures, scaled to the host's volume in that functional, with no relaxation or search of their own, so a very low barrier can come out negative. They start from r²SCAN's state, or for a foreign guest from V to Ni afresh, with a moment on it.", "search": "The learned potential PET-MAD-S 1.6 tried 24 random vacancies, each with up to three of its nearest like atoms. 24 stayed open at both ends of a hop with a barrier, and each took its easiest such hop. r²SCAN ran 12 of them for the host's own atom, and these are among those that it confirmed. So they aren't a fair sample of all its sites, and probably favour that atom over a guest. A guest starts from that atom's band. The potential also relaxed three bowed paths for it, and r²SCAN ran the lowest that went another way, if that was about as low. Other neighbours' hops, and the vacancy's way back round the guest, weren't tried.", "definitions": "The substitution energy is that of exchanging a host atom for the guest, with both elements as reservoirs. It and the binding count from any lower state to which the host relaxed once its atom was put back (host_settled_by_eV). A vacancy's formation energy is against its own element too. The binding is positive where the guest makes the vacancy cheaper to form. The barrier is the path's top over its start. The activation over the host's own atom is the guest's barrier, less that atom's on the same hop and less the binding. An element's reference is its crystal, relaxed in each functional: white (β) Sn; body-centred cubic Ta. A rate is (kT/h) exp(−barrier/kT), with that prefactor assumed, for a guest that is already at the start. It ignores the hop back, and so is no rate of diffusion. Neighbours lie within 0.45 Å of the sum of the two covalent radii. Charges and volumes are Bader's, and are null where the program warned of unstable basins at or beside the guest, and for Be, whose charges proved erratic. Moments are Hirshfeld's, and in a host that is otherwise no magnet a small one on the cell alone may be an artefact. atoms_near lists those within 3.6 Å of the guest, by their x, y and z from it in Å. band is at the one k-point, and gives each image's distance of the guest from its start in Å, and its energy in eV. Of the other bands, an unfinished one was usually stopped as too high, so its top is no saddle, and one to no well ends under 0.05 eV below its top. band's_warnings are the program's own codes. estimated_change_at_a_relaxed_volume_eV comes from the pressures and the bulk modulus, and isn't included in any value.", "lab_check": "This sort of host hasn't been checked. In metallic glasses, changes between guests in the main method's mean activation over the host's own atom missed those in measured activation energies of diffusion by 105% of their size.", "known_errors": "Sites differ, and one guest's barriers in one host scatter by a median 60% of their mean. A missed path leaves a barrier too high. Twice as many bowed paths from another seed moved 48 barriers by a mean of 0.000 eV (0.0% of their mean size). Going from the one k-point to the mesh moved 1309 barriers of voids and vacancies by a mean of 0.05 eV (5% of their mean size), and a 3×3×3 mesh then moved 16 voids' barriers by a mean of 0.02 eV (1% of their mean size). VASP's r²SCAN, on the same structures, differed from 23 barriers by a mean of 0.005 eV (0.5% of their mean size). The test of a top's order left 13 voids' barriers unchanged, 12 of them in metallic glasses. Three more, in trial cells of nitrides, gave no comparison, as the repeat found a lower start. No larger cell was tried.", "the_host": {"cells": "3 periodic cells with no surface, chosen from four or five for a low energy and no strong Bragg peak, though so small a cell can be partly ordered or demixed. Learned potentials quenched them from the melt (NEP89, under 1 GPa, at about 600 K/ps), with springs to keep hot anions from pairing. The learned PET-MAD-S 1.6 annealed each briefly and kept whichever of 330 or more local disturbances, swaps of unlike atoms among them, lowered it, and r²SCAN relaxed it to about zero stress. Such a glass can still settle further, and a deposited film can be more porous, less pure or crystalline.", "atoms_in_a_cell": {"N": 65, "Ta": 52}, "in_r²SCAN_without_spin": {"density_g_cm3": 12.26, "one_cell's_rough_bulk_modulus_GPa": 240, "states_at_the_Fermi_level_per_eV_and_atom": 0.22, "mean_Bader_charges_e": {"N": -1.66, "Ta": 2.08}}}, "over_the_hops": {"on_Ta_sites": {"substitution_energy_eV": {"count": 4, "mean": {"r²SCAN": 3.3, "PBEsol": 3.37, "RPBE": 3.22}, "r²SCAN's_range": [2.28, 4.4], "r²SCAN's_standard_error": 0.54, "methods'_agreement_beyond_0.05_eV": {"on_each_member's_sign": {"agree": 4, "disagree": 0}, "on_each_pair's_order": {"agree": 6, "disagree": 0}}}, "binding_to_the_vacancy_eV": {"count": 2, "mean": {"r²SCAN": 0.59, "PBEsol": 0.56, "RPBE": 0.6}, "r²SCAN's_range": [0.52, 0.66], "r²SCAN's_standard_error": 0.07, "methods'_agreement_beyond_0.05_eV": {"on_each_member's_sign": {"agree": 2, "disagree": 0}, "on_each_pair's_order": {"agree": 1, "disagree": 0}}}, "barrier_eV": {"count": 3, "mean": {"r²SCAN": 1.0, "PBEsol": 0.85, "RPBE": 0.92}, "r²SCAN's_range": [0.42, 1.89], "r²SCAN's_standard_error": 0.45, "methods'_agreement_beyond_0.05_eV": {"on_each_member's_sign": {"agree": 3, "disagree": 0}, "on_each_pair's_order": {"agree": 3, "disagree": 0}}}, "activation_over_the_host's_own_atom_eV": {"count": 1, "mean": {"r²SCAN": -0.79, "PBEsol": -0.88, "RPBE": -0.91}, "methods'_agreement_beyond_0.05_eV": {"on_each_member's_sign": {"agree": 1, "disagree": 0}}}}}, "hops": [{"hop": 1, "cell": 1, "between_sites_of": "Ta", "no_barrier": "From both sites the guest relaxed to within 1 Å of one place, so it makes no hop between them.", "substitution_energy_eV": {"r²SCAN": 4.4, "PBEsol": 4.4, "RPBE": 4.29}, "binding_to_the_vacancy_eV": {"r²SCAN": 0.66, "PBEsol": 0.65, "RPBE": 0.64}, "barrier_of_the_host's_own_atom_eV": {"r²SCAN": 1.34, "PBEsol": 1.49, "RPBE": 1.34}, "vacancy's_formation_energy_with_no_guest_eV": {"PBEsol": 1.95, "RPBE": 0.97}, "in_r²SCAN": {"with_no_vacancy": {"distance_from_the_site_Å": 0.1, "neighbours": {"N": {"count": 6, "shortest_Å": 2.09, "mean_Å": 2.2}, "Ta": {"count": 7, "shortest_Å": 2.95, "mean_Å": 3.2}}, "charge_e": 2.12, "volume_Å³": 11.3, "moment_μB": 0.0}, "at_the_start": {"neighbours": {"N": {"count": 5, "shortest_Å": 2.01, "mean_Å": 2.19}, "Ta": {"count": 4, "shortest_Å": 3.01, "mean_Å": 3.21}}, "charge_e": 2.09, "volume_Å³": 12.7, "moment_μB": 0.0, "atoms_near": "N -1.17 1.42 -0.82; N -0.01 -1.20 1.71; N -0.83 -1.97 -0.75; N 0.50 1.52 1.63; N 1.72 1.23 -0.92; N 2.01 -1.55 -0.83; Ta 0.69 -2.89 0.48; N -0.02 -0.36 -3.07; Ta 0.23 2.90 -1.42; Ta 1.01 0.17 3.10; Ta 2.24 2.28 0.89; Ta -1.61 1.17 -2.92; Ta -1.79 -1.46 2.76"}}}, {"hop": 2, "cell": 1, "between_sites_of": "Ta", "no_binding": "The guest's places with and without the vacancy are 1.8 Å apart, so the difference between two sites might count as binding.", "doubts": ["At the start, the guest lies over 1 Å from its place in the hop of the host's own atom."], "barrier_eV": {"r²SCAN": 0.68, "PBEsol": 0.44, "RPBE": 0.63}, "end_over_start_eV": {"r²SCAN": 0.0, "PBEsol": -0.2, "RPBE": 0.06}, "substitution_energy_eV": {"r²SCAN": 2.47, "PBEsol": 2.8, "RPBE": 2.38}, "barrier_of_the_host's_own_atom_eV": {"r²SCAN": 0.24, "PBEsol": 0.23, "RPBE": 0.36}, "vacancy's_formation_energy_with_no_guest_eV": {"r²SCAN": 3.36, "PBEsol": 3.97, "RPBE": 2.84}, "log10_of_the_hop's_rate_per_s": {"100 °C": {"r²SCAN": 3.7, "PBEsol": 7.0, "RPBE": 4.4, "spread": 3.3}, "400 °C": {"r²SCAN": 8.0, "PBEsol": 9.9, "RPBE": 8.4, "spread": 1.9}}, "host_settled_by_eV": {"r²SCAN": 0.04}, "in_r²SCAN": {"with_no_vacancy": {"distance_from_the_site_Å": 0.7, "neighbours": {"N": {"count": 2, "shortest_Å": 2.09, "mean_Å": 2.17}, "Ta": {"count": 7, "shortest_Å": 2.71, "mean_Å": 3.1}}, "charge_e": 0.46, "volume_Å³": 20.0, "moment_μB": 0.0}, "at_the_start": {"neighbours": {"N": {"count": 4, "shortest_Å": 2.08, "mean_Å": 2.16}, "Ta": {"count": 5, "shortest_Å": 2.84, "mean_Å": 3.26}}, "charge_e": 1.47, "volume_Å³": 16.7, "moment_μB": 0.0}, "at_the_top": {"neighbours": {"N": {"count": 4, "shortest_Å": 2.02, "mean_Å": 2.11}, "Ta": {"count": 6, "shortest_Å": 3.16, "mean_Å": 3.43}}, "charge_e": 1.98, "volume_Å³": 15.1, "moment_μB": 0.0, "cell's_moment_μB": 0.4, "atoms_near": "N 0.76 -1.27 -1.37; N -0.35 0.10 2.00; N 1.51 1.49 0.46; N -2.03 0.35 -0.81; N 2.65 -1.00 1.00; N -0.12 -2.94 0.69; Ta 1.01 1.66 2.49; Ta -2.30 2.41 -0.81; Ta 3.40 0.70 0.21; Ta -0.39 -3.20 -1.32; Ta 2.27 -0.99 -2.48; Ta -2.11 -0.25 -2.81"}, "moving_most_across_the_top": "the guest", "at_the_end": {"neighbours": {"N": {"count": 5, "shortest_Å": 2.0, "mean_Å": 2.15}, "Ta": {"count": 6, "shortest_Å": 3.2, "mean_Å": 3.34}}, "charge_e": 2.15, "volume_Å³": 13.1, "moment_μB": 0.0}, "jump_Å": 1.62, "neighbours_left_behind": 4, "other_atoms_that_moved_over_1_Å": [], "band": [[0.0, 0.0], [0.0, 0.02], [0.1, 0.07], [0.1, 0.13], [0.2, 0.28], [0.3, 0.5], [0.6, 0.72], [0.8, 0.58], [1.1, 0.44], [1.4, 0.19], [1.6, 0.09]], "moved_with_spin": false, "rise_in_the_cell's_pressure_from_start_to_top_GPa": 0.11, "estimated_change_at_a_relaxed_volume_eV": {"barrier": 0.0}}}, {"hop": 3, "cell": 3, "between_sites_of": "Ta", "barrier_eV": {"r²SCAN": 0.42, "PBEsol": 0.27, "RPBE": 0.46}, "end_over_start_eV": {"r²SCAN": -0.69, "PBEsol": -0.68, "RPBE": -0.43}, "substitution_energy_eV": {"r²SCAN": 4.05, "PBEsol": 4.08, "RPBE": 3.97}, "binding_to_the_vacancy_eV": {"r²SCAN": 0.52, "PBEsol": 0.47, "RPBE": 0.57}, "activation_over_the_host's_own_atom_eV": {"r²SCAN": -0.79, "PBEsol": -0.88, "RPBE": -0.91}, "barrier_of_the_host's_own_atom_eV": {"r²SCAN": 0.69, "PBEsol": 0.67, "RPBE": 0.8}, "vacancy's_formation_energy_with_no_guest_eV": {"r²SCAN": 1.88, "PBEsol": 2.37, "RPBE": 1.44}, "log10_of_the_hop's_rate_per_s": {"100 °C": {"r²SCAN": 7.2, "PBEsol": 9.3, "RPBE": 6.7, "spread": 2.6}, "400 °C": {"r²SCAN": 10.0, "PBEsol": 11.1, "RPBE": 9.7, "spread": 1.4}}, "in_r²SCAN": {"with_no_vacancy": {"distance_from_the_site_Å": 0.1, "neighbours": {"N": {"count": 5, "shortest_Å": 2.08, "mean_Å": 2.25}, "Ta": {"count": 6, "shortest_Å": 2.67, "mean_Å": 3.01}}, "charge_e": 1.46, "volume_Å³": 13.9, "moment_μB": 0.0}, "at_the_start": {"neighbours": {"N": {"count": 5, "shortest_Å": 2.04, "mean_Å": 2.26}, "Ta": {"count": 6, "shortest_Å": 2.81, "mean_Å": 3.14}}, "charge_e": 1.55, "volume_Å³": 15.0, "moment_μB": 0.0, "atoms_near": "N 1.30 0.21 -1.56; N 0.10 1.41 1.47; N 1.18 -0.95 1.58; N -1.24 1.61 -1.46; N -0.90 -2.35 0.17; Ta -2.45 -1.18 0.70; Ta -2.78 1.41 -0.19; Ta 0.08 0.99 -2.97; Ta 0.65 0.15 3.08; Ta 0.35 -2.69 1.67; N -2.67 0.68 1.86; Ta 2.08 -1.38 -2.35; N 2.75 2.01 0.42"}, "at_the_top": {"neighbours": {"N": {"count": 4, "shortest_Å": 1.98, "mean_Å": 2.13}, "Ta": {"count": 7, "shortest_Å": 3.13, "mean_Å": 3.31}}, "charge_e": 2.0, "volume_Å³": 13.6, "moment_μB": 0.0, "atoms_near": "N 0.89 -0.06 -1.76; N -0.57 1.23 1.49; N 0.70 -1.06 1.64; N -1.62 1.29 -1.29; N -1.39 -2.32 0.15; N 2.02 1.76 0.39; Ta -0.47 0.77 -3.00; Ta 0.02 0.02 3.13; Ta -0.19 -2.79 1.69; N 2.74 -1.69 -0.85; Ta 0.77 2.66 1.91; Ta -3.02 -1.36 0.72; Ta 1.54 -1.76 -2.46; N 0.32 2.63 -2.29; Ta -3.29 1.20 -0.18"}, "moving_most_across_the_top": "the guest", "at_the_end": {"neighbours": {"N": {"count": 5, "shortest_Å": 1.98, "mean_Å": 2.12}, "Ta": {"count": 6, "shortest_Å": 3.17, "mean_Å": 3.32}}, "charge_e": 2.23, "volume_Å³": 12.1, "moment_μB": 0.0, "cell's_moment_μB": 0.5}, "jump_Å": 1.92, "neighbours_left_behind": 5, "other_atoms_that_moved_over_1_Å": [], "band": [[0.0, 0.0], [0.2, 0.15], [0.6, 0.42], [1.1, 0.15], [1.4, -0.18], [1.7, -0.54], [1.9, -0.68]], "moved_with_spin": false, "rise_in_the_cell's_pressure_from_start_to_top_GPa": -0.56, "estimated_change_at_a_relaxed_volume_eV": {"barrier": 0.01}}}, {"hop": 4, "cell": 3, "between_sites_of": "Ta", "left_the_site": "With no vacancy beside it, the guest slid 2.3 Å off the site.", "no_binding": "The guest's places with and without the vacancy are 2.1 Å apart, so the difference between two sites would count as binding.", "doubts": ["Some of these results are doubtful; see the notes after them."], "barrier_eV": {"r²SCAN": 1.89, "PBEsol": 1.84, "RPBE": 1.67}, "end_over_start_eV": {"r²SCAN": -0.15, "PBEsol": -0.04, "RPBE": -0.06}, "substitution_energy_eV": {"r²SCAN": 2.28, "PBEsol": 2.2, "RPBE": 2.23}, "barrier_of_the_host's_own_atom_eV": {"r²SCAN": 1.38, "PBEsol": 1.4, "RPBE": 1.28}, "vacancy's_formation_energy_with_no_guest_eV": {"r²SCAN": 1.38, "PBEsol": 1.85, "RPBE": 1.02}, "log10_of_the_hop's_rate_per_s": {"100 °C": {"r²SCAN": -12.6, "PBEsol": -11.9, "RPBE": -9.7, "spread": 2.9}, "400 °C": {"r²SCAN": -1.0, "PBEsol": -0.6, "RPBE": 0.6, "spread": 1.6}}, "in_r²SCAN": {"with_no_vacancy": {"distance_from_the_site_Å": 2.3, "neighbours": {"N": {"count": 3, "shortest_Å": 2.12, "mean_Å": 2.28}, "Ta": {"count": 4, "shortest_Å": 2.86, "mean_Å": 3.04}}, "charge_e": 1.2, "volume_Å³": 18.2, "moment_μB": 0.0}, "at_the_start": {"neighbours": {"N": {"count": 4, "shortest_Å": 2.13, "mean_Å": 2.34}, "Ta": {"count": 6, "shortest_Å": 2.77, "mean_Å": 3.03}}, "charge_e": 1.04, "volume_Å³": 17.0, "moment_μB": 0.0, "atoms_near": "N 1.88 -0.37 0.92; N 1.45 1.55 -0.66; N 0.83 -0.70 -2.23; N -0.70 0.52 2.39; N -0.22 -1.98 1.77; Ta -2.39 0.99 0.99; Ta -1.23 -0.61 -2.49; Ta -1.36 -2.64 0.23; N -2.69 0.45 -1.25; Ta 2.73 -0.18 -1.29; Ta 1.14 -0.32 2.97; N 0.17 -3.18 -0.96; Ta 2.72 1.62 1.11; N -1.36 2.87 1.13"}, "at_the_top": {"neighbours": {"N": {"count": 4, "shortest_Å": 1.98, "mean_Å": 2.12}, "Ta": {"count": 7, "shortest_Å": 2.76, "mean_Å": 3.18}}, "charge_e": 1.87, "volume_Å³": 13.4, "moment_μB": 0.0}, "moving_most_across_the_top": "the guest", "at_the_end": {"neighbours": {"N": {"count": 5, "shortest_Å": 2.07, "mean_Å": 2.12}, "Ta": {"count": 6, "shortest_Å": 3.01, "mean_Å": 3.14}}, "charge_e": 2.09, "volume_Å³": 12.1, "moment_μB": 0.0}, "jump_Å": 2.97, "neighbours_left_behind": 6, "other_atoms_that_moved_over_1_Å": ["N 1.3"], "band": [[0.0, 0.0], [0.1, 0.21], [0.6, 0.59], [1.2, 1.33], [1.7, 1.92], [2.2, 1.25], [2.7, 0.1], [3.0, -0.19]], "moved_with_spin": false, "estimated_change_at_a_relaxed_volume_eV": {"barrier": -0.04}}, "notes_on_the_results": {"doubts": ["At the start, a host atom lies over 1 Å from its place in the hop of the host's own atom."]}}], "run_times": ["r²SCAN relaxations and elastic bands in our DFT code, for a hop into a vacancy, 8 runs (116 atoms): 23 to 61 s each on one H200.", "searches for lower electronic states, and single points in r²SCAN, PBEsol and RPBE, in our DFT code, 14 runs (116 to 117 atoms): 38 to 170 s each on one H200.", "a search for paths on the learned potential PET-MAD-S 1.6, 4 runs (116 atoms): 825 to 1,143 s each on 4 vCPUs (AMD EPYC).", "r²SCAN relaxations in our DFT code, of a guest on the host's site, 4 runs (117 atoms): 261 to 656 s each on 8 vCPUs (AMD EPYC, Intel Xeon).", "r²SCAN relaxation of an element's crystal in our DFT code, 2 runs (1 to 2 atoms): 11 to 33 s each on 8 vCPUs (AMD EPYC).", "PBEsol relaxation of an element's crystal in our DFT code, 2 runs (1 to 2 atoms): 8 to 26 s each on 8 vCPUs (AMD EPYC).", "RPBE relaxation of an element's crystal in our DFT code, 2 runs (1 to 2 atoms): 9 to 28 s each on 8 vCPUs (AMD EPYC).", "searches for lower electronic states, and single points in r²SCAN, PBEsol and RPBE, in our DFT code, 2 runs (117 atoms): 46 to 49 s each on one H100."]}